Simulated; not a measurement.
{"formula": "LaYTe3", "space_group": "Pnma", "property": "band gap under pressure", "method": {"name": "r²SCAN+rVV10, from cells of slightly less and more volume with the shape and atoms relaxed, at 0 K", "program": "dft", "known_error": "In our tests of r²SCAN on nine mostly stiff crystals without moments, the gap's dE/d ln V was on average 1.0 eV from the measured one and its dE/dP 7 meV per GPa, though a soft crystal's error per GPa can be many times that."}, "notes": ["The remaining notes are on the crystal's structure and ground state.", "The ground state's band edges weren't searched for again with spin–orbit coupling, so its gap with that may be too wide. The ground state's two gaps alone don't show whether spin–orbit coupling has inverted the bands.", "With spin–orbit coupling a gap in r²SCAN+rVV10 is usually too narrow, unless the bands are inverted, so it needn't be nearer the real one than the gap without."], "caution": "Some of these results are doubtful; see the notes after them.", "values": {"gap_slope_with_pressure_meV_per_GPa": -41.6, "gap_slope_with_log_volume_eV": 2.26, "least_direct_gap_slope_with_log_volume_eV": 2.53, "hydrostatic_bulk_modulus_GPa": 54.4}, "structure": {"cell": {"a": 8.329, "b": 4.468, "c": 17.346}, "sites": [["La", "4c", 0.1356, 0.25, 0.1998], ["Y", "4c", 0.2711, 0.25, 0.9575], ["Te", "4c", 0.0066, 0.25, 0.3947], ["Te", "4c", 0.1555, 0.25, 0.7848], ["Te", "4c", 0.378, 0.25, 0.5614]], "relaxed_in": "r²SCAN+rVV10", "starting_structure": "a calculated one from the Alexandria database"}, "ground_state": {"method": "r²SCAN+rVV10", "program": "dft", "energy_above_hull_meV_per_atom": 12, "band_gap_eV": 0.38, "band_gap_with_spin_orbit_eV": 0.22, "magnetic_order": "none"}, "notes_on_the_results": {"notes": ["With 1% less and more volume (steps of 0.01 in ln V), and the shape and atoms relaxed, the pressure changes by +0.56 and −0.53 GPa, which is a bulk modulus of 54.4 GPa. Each 1% of volume changes a by 0.36%, b by 0.24% and c by 0.40%.", "The r²SCAN+rVV10 gap changes by −23 meV when squeezed and by +23 meV when stretched, so dE/d ln V is 2.26 eV and dE/dP is −41.6 meV per GPa.", "The least direct gap changes by −25 meV when squeezed and by +25 meV when stretched, so its dE/d ln V is 2.53 eV and its dE/dP is −46.4 meV per GPa.", "Spin–orbit coupling may invert the bands, and these values, which leave it out, could then be far off.", "The remaining notes are on the crystal's structure and ground state.", "Another structure of this formula, one from Alexandria in space group Cmcm, lies 7 meV per atom below the crystal.", "In r²SCAN+rVV10, a gap as narrow as this crystal's is often half the real one, or less."]}, "run_times": {"this_property": ["r²SCAN+rVV10 relaxation in a fixed cell, 6 runs (20 atoms, 72 k-points): from 24 s (1 step) to 71 s (4 steps) on 16 vCPUs (Intel Xeon), summing to 4.7 min.", "r²SCAN+rVV10 single point with band energies, 3 runs (20 atoms, 36 k-points, bands at 38 k-points): 25 to 40 s each on 16 vCPUs (Intel Xeon), summing to 96 s.", "Together these used 1.7 vCPU-hours."]}}